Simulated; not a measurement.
{"material": "amorphous Ta₇₄Mg₁₉Al₇ oxide", "nominal_atomic_percent": {"Al": 2.23, "Mg": 6.04, "O": 68.2, "Ta": 23.53}, "how_its_cells_were_made": "The learned potential PET-MAD-S 1.6 cooled 6 melts of about 101 atoms (starting temperature 3800 to 4300 K) at 84 to 94 K/ps, with its pressure corrected to DFT's, to 45% of their starting temperature, and then to 300 K in a few ps. VASP, in r²SCAN+rVV10 without spin, then relaxed each glass's atoms and volume at 0 K. Springs kept the hot anions from pairing. So fast a quench leaves more disorder than a real glass has, and the composition may really crystallise or unmix.", "cell": "Number 2 of 6. One cell's values scatter about the glass's.", "atoms_in_the_cell": {"Al": 2, "Mg": 6, "O": 69, "Ta": 24}, "structure": {"method": "A learned potential's quench, last relaxed in r²SCAN+rVV10 by our DFT code.", "cubic_cell_side_angstrom": 11.087, "positions_angstrom": {"Al": [[6.71, 7.24, 3.49], [10.41, 5.78, 8.02]], "Mg": [[1.37, 6.06, 2.36], [0.32, 2.62, 9.15], [2.41, 0.24, 4.51], [3.44, 3.35, 3.46], [0.67, 2.5, 4.36], [7.76, 6.03, 9.44]], "O": [[8.89, 4.61, 7.45], [10.08, 2.8, 3.25], [9.63, 7.96, 0.58], [0.4, 4.41, 8.27], [7.07, 7.71, 10.46], [8.98, 1.52, 5.22], [0.38, 9.59, 1.54], [4.33, 4.96, 10.73], [6.37, 5.22, 6.3], [6.1, 0.02, 6.08], [0.3, 4.43, 2.04], [6.9, 0.94, 3.66], [1.07, 0.69, 9.53], [7.63, 2.07, 7.51], [8.89, 10.14, 10.22], [3.63, 7.6, 6.32], [4.9, 7.78, 3.73], [8.22, 6.17, 3.99], [5.81, 5.94, 8.85], [0.45, 0.59, 4.04], [11.08, 3.18, 6.09], [7.95, 7.11, 7.62], [1.97, 7.11, 3.97], [4.88, 1.3, 0.01], [8.76, 4.13, 5.04], [7.08, 7.84, 5.3], [2.28, 3.55, 5.09], [8.49, 1.74, 10.24], [0.57, 9.17, 10.12], [2.3, 2.97, 10.98], [10.0, 1.58, 8.04], [9.71, 6.21, 9.6], [0.2, 1.09, 0.97], [4.82, 10.48, 2.52], [4.68, 7.21, 0.61], [3.47, 4.83, 7.45], [6.63, 0.28, 8.96], [9.34, 10.74, 2.78], [5.29, 2.85, 6.58], [4.75, 3.45, 1.56], [5.73, 8.58, 8.14], [5.17, 3.08, 9.11], [4.68, 9.39, 10.31], [1.42, 5.99, 6.4], [3.35, 7.2, 9.08], [8.41, 10.03, 7.45], [0.6, 7.14, 8.51], [7.49, 4.33, 10.39], [1.99, 9.6, 3.65], [4.12, 0.68, 8.11], [1.75, 0.51, 6.28], [10.01, 6.53, 6.34], [1.28, 8.59, 6.08], [6.75, 10.39, 0.67], [4.06, 1.55, 4.18], [8.79, 4.81, 1.61], [10.53, 3.33, 10.86], [1.1, 6.64, 0.51], [8.09, 2.23, 1.74], [3.16, 5.23, 2.57], [6.11, 5.76, 2.63], [3.98, 10.1, 5.09], [1.92, 2.38, 2.67], [10.85, 6.02, 3.72], [7.38, 8.28, 2.23], [2.07, 2.52, 7.99], [2.82, 10.69, 0.57], [2.37, 9.63, 8.22], [10.43, 8.61, 4.34]], "Ta": [[1.72, 4.04, 6.82], [4.66, 5.52, 1.54], [8.72, 1.3, 3.29], [4.9, 10.65, 0.61], [3.38, 8.31, 4.59], [5.26, 0.19, 4.2], [1.06, 10.67, 0.09], [4.22, 3.1, 10.84], [0.37, 7.18, 5.19], [5.22, 4.46, 7.71], [2.28, 0.5, 7.97], [2.21, 7.86, 7.67], [9.25, 2.74, 6.63], [8.09, 5.85, 5.92], [0.89, 2.86, 1.2], [0.1, 10.0, 3.33], [5.83, 1.25, 7.47], [9.57, 4.72, 3.23], [7.17, 8.69, 7.03], [8.64, 3.29, 0.22], [11.0, 7.41, 10.48], [5.02, 7.57, 9.82], [7.94, 8.86, 0.55], [8.51, 0.36, 8.95]]}}, "density": {"method": "The volume that VASP's r²SCAN+rVV10 gave after the learned potential's quench.", "known_error": "It was 4% from the measured density (root mean square) in 45 oxide glasses and dense films.", "g_per_cm3": 6.88}, "thermal_conductivity": {"method": "Calculated by the harmonic theory of Allen and Feldman, in r²SCAN+rVV10 without spin, by our plane-wave PAW DFT code. That relaxed the cell's atoms again at its volume, to 0.003 eV/Å, and found its force constants by perturbation theory, at 500 eV and Γ. They were interpolated to 4×4×4 wavevectors, with the long-ranged forces of the Born charges. A mode's diffusivity sums its couplings to the others by the heat flux, and we gave that sum's delta function a Gaussian's standard deviation of 1.1 meV, which is four spacings of the lower half of the modes. The modes have Bose–Einstein statistics, and the structure is frozen at every temperature. Anharmonicity, the long free paths of sound waves, any electrons' heat and a film's interfaces are left out.", "known_error": "It usually reads low, and it failed its check on films. For about 55 bulk oxide glasses at room temperature, it gave a median 0.8 of the measured value, and 0.65 to 1.1 for eight in ten. About a quarter of those were measured as diffusivities, which we multiplied by our own heat capacities. For 19 oxide and nitride films the median was 0.8 too, but that range was 0.5 to 1.6, and it predicted the changes between one laboratory's films no better than assuming none. In–Zn and In–Ga–Zn oxides read 0.45 to 0.75, and no oxide of Hf or Zr could be checked. Other temperatures are nearly unchecked, and the cold values can be much lower still, as Si₃N₄'s was at 100 K.", "cautions": ["Some of these results are doubtful; see the notes after them."], "at_300_k_w_per_m_k": 0.677, "along_x_y_and_z_at_300_k_w_per_m_k": [0.653, 0.695, 0.683], "by_temperature_w_per_m_k": {"100 K": 0.368, "150 K": 0.486, "200 K": 0.57, "250 K": 0.631, "300 K": 0.677, "400 K": 0.737, "500 K": 0.772, "600 K": 0.794}, "notes_on_the_results": {"cautions": ["In this cell, some interpolated modes away from Γ are imaginary, and are left out."]}}, "dielectric_response": {"method": "Perturbation theory in r²SCAN+rVV10 by our DFT code, on a shifted 2×2×2 mesh, with the ions' part from the harmonic modes at Γ. One soft mode can dominate that part in a cell.", "known_error": "These weren't themselves checked against measurements. In 356 oxide cells both constants were a median 2% above those of a method in VASP, whose static constant erred by about 25% against measured oxides. That one was 1.6 to 1.8 times too high for five of nine films with much La or Zr, and only 0.4 to 0.6 of the four highest measured constants, those of Nb₂O₅, SrTa₂O₆, LaLuO₃ and a bismuth borate.", "electronic_dielectric_constant": 3.97, "static_dielectric_constant": 18.4, "mean_born_charges_e": {"Al": 3.53, "Mg": 2.26, "O": -2.35, "Ta": 5.9}}, "run_times": ["r²SCAN+rVV10 relaxation, perturbation theory with a field and Allen–Feldman sums in our DFT code (101 atoms): 549 s on 16 vCPUs (AMD EPYC)."]}